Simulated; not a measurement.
{"formula": "TlPO3", "space_group": "P-42_1c", "property": "orbital make-up of the electronic states", "method": {"name": "r²SCAN, with Löwdin's projections of the states", "program": "our DFT code", "known_error": "In our tests on 61 crystals, our DFT code and VASP agreed within 0.05 eV on a centre and 1 point on a share nine times in ten, but another choice of orbitals often changes a share by 10 to 60% of itself, and typically moves a centre by 0.1 eV, or by 0.3 for an early metal's d and 0.7 for a metal's p."}, "notes": ["Our DFT code projects the states on free atoms' orbitals, made orthogonal by Löwdin's method, and our own script averages over energy, so counts and shares are approximate.", "A shell's centre is the mean energy of the middle 80% of its filled states, over all its element's atoms, and its marks are the means around their 10% and 90% points. Its count includes its share of the bonds, so a formally empty shell has one too.", "Energies are from the valence-band top, and states are counted down to −12 eV, or −17 for Tl 6s. A shell may have gaps between its marks, so its centre is a mean and needn't be a level. Weight in a distant band can pull a mark far out, and the centre too.", "The shares of the highest filled and the lowest empty state are means over any states that are degenerate with them. Those within 0.3 eV can differ, since a flatter band nearby can outweigh that state.", "The rest of the states lies in shells that aren't named, such as most elements' outer s, or in no orbital, as between the atoms.", "These states are calculated without spin–orbit coupling, which would split Tl 6p.", "The remaining notes are on the crystal's structure and ground state.", "The gap in r²SCAN is typically 20 to 30% too narrow, by our tests.", "With spin–orbit coupling a gap in r²SCAN is usually too narrow, so it needn't be nearer the real one than the gap without."], "caution": "Some of these results are doubtful; see the notes after them.", "structure": {"cell": {"a": 7.613, "c": 11.148}, "sites": [["Tl", "4c", 0, 0, 0.167], ["Tl", "4d", 0, 0.5, 0.2251], ["P", "8e", 0.1531, 0.2201, 0.4675], ["O", "8e", 0.0563, 0.8024, 0.4466], ["O", "8e", 0.1177, 0.308, 0.037], ["O", "8e", 0.1982, 0.7697, 0.6547]], "relaxed_in": "r²SCAN", "starting_structure": "a calculated one from the Materials Project"}, "values": {"filled_shells": {"Tl 6s": {"electrons_per_atom": 1.9, "centre_eV": -2.49, "lower_mark_eV": -5.3, "upper_mark_eV": -0.4}, "Tl 6p": {"electrons_per_atom": 0.5, "centre_eV": -3.54, "lower_mark_eV": -6.0, "upper_mark_eV": -0.9}, "P 3p": {"electrons_per_atom": 1.2, "centre_eV": -6.28, "lower_mark_eV": -10.6, "upper_mark_eV": -2.5}, "O 2p": {"electrons_per_atom": 5.0, "centre_eV": -3.46, "lower_mark_eV": -7.7, "upper_mark_eV": -1.2}}, "shares_within_0.3_eV_of_the_valence_band_top_percent": {"O 2p": 52, "Tl 6s": 40, "Tl 6p": 5, "P 3p": 1, "the rest": 3}, "shares_within_0.3_eV_of_the_conduction_band_bottom_percent": {"Tl 6p": 80, "O 2p": 4, "P 3p": 1, "Tl 6s": 1, "the rest": 14}, "shares_of_the_highest_filled_state_percent": {"O 2p": 53, "Tl 6s": 41, "Tl 6p": 4, "the rest": 1}, "shares_of_the_lowest_empty_state_percent": {"Tl 6p": 80, "O 2p": 2, "P 3p": 1, "the rest": 16}}, "ground_state": {"method": "r²SCAN", "program": "our DFT code", "energy_above_hull_meV_per_atom": 0, "magnetic_order": "none"}, "notes_on_the_results": {"notes": ["What a shell has below the lowest energy that is counted, as in the 2s bands of N, O and F, is left out, so its count can be short. That limit may run through a band here, so the marks and centres of P 3p may depend on it.", "The remaining notes are on the crystal's structure and ground state.", "The ground state's band edges weren't searched for again with spin–orbit coupling, so its gap with that may be too wide."]}, "run_times": {"this_property": ["Our DFT code, r²SCAN single point with density of states (40 atoms, 48 k-points, 320-point k-mesh for the density of states): 1.9 min on 16 vCPUs (AMD EPYC)."]}}